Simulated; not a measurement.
{"formula": "Rb2TlAs", "space_group": "P2_1/m", "property": "spin–orbit splittings at the band edges", "method": {"name": "r²SCAN with spin–orbit coupling", "program": "dft", "known_error": "In our tests on 11 semiconductors with no atom heavier than tellurium, r²SCAN's split-off energies were typically 5% under the measured ones (in Carrier and Wei, arXiv:cond-mat/0403409), while its gaps are usually too narrow, and its spin splittings have had only one test against measurement (Sakano et al., arXiv:1205.3005)."}, "notes": ["The bands, and so the gap, were made self-consistent with spin–orbit coupling, with no atom moved.", "The crystal has an inversion, which with time reversal keeps every level twofold, so no band's spins are split.", "Coordinates of k are in the reciprocal axes of the conventional cell.", "The remaining notes are on the crystal's structure and ground state.", "Without spin–orbit coupling, a narrow gap in r²SCAN+rVV10 of a compound of Sb, Te, Hg or Tl can be too wide as well as too narrow."], "values": {"r²SCAN_gap_without_the_coupling_eV": 0.71, "r²SCAN_gap_with_the_coupling_eV": 0.71, "valence_top_at": "near k = (0.32, 0, −0.11)", "conduction_bottom_at": "near k = (0.32, 0, −0.11)", "valence_spin_splitting_meV": 0, "valence_spin_splitting_coefficient_α_eV_Å": 0, "conduction_spin_splitting_meV": 0, "conduction_spin_splitting_coefficient_α_eV_Å": 0}, "structure": {"cell": {"a": 7.217, "b": 4.426, "c": 10.203, "beta": 108.54}, "sites": [["Rb", "2e", 0.2031, 0.25, 0.4183], ["Rb", "2e", 0.7427, 0.25, 0.9331], ["Tl", "2e", 0.6478, 0.25, 0.2761], ["As", "2e", 0.1522, 0.25, 0.7831]], "relaxed_in": "r²SCAN+rVV10", "starting_structure": "a calculated one from the Alexandria database"}, "ground_state": {"method": "r²SCAN+rVV10", "program": "dft", "energy_above_hull_meV_per_atom": 0, "magnetic_order": "none"}, "notes_on_the_results": {"notes": ["Without the coupling, neither edge is a threefold level that lies clear of the other bands, so no split-off energy is given."]}, "run_times": {"this_property": ["r²SCAN single point, 2 runs (8 atoms): 7 s (36 k-points) and 14 s (120 k-points) on 4 vCPUs (AMD EPYC).", "r²SCAN single point with band energies (8 atoms, 80 k-points, bands at 143 k-points): 8 s on 16 vCPUs (AMD EPYC).", "r²SCAN single point with band energies, 2 runs (8 atoms, 80 k-points): 13 s (bands at 32 k-points) and 18 s (bands at 40 k-points) on 4 vCPUs (AMD EPYC).", "r²SCAN+SOC single point with band energies (8 atoms, 50 k-points, with a search for the band edges over many further k-points): 14 s on 16 vCPUs (AMD EPYC).", "Together these used 9.3 vCPU-minutes."]}}